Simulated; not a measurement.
{"formula": "N2S3Cl2", "space_group": "P2_1", "property": "orbital make-up of the electronic states", "method": {"name": "r²SCAN+rVV10, with Löwdin's projections of the states", "program": "our DFT code", "known_error": "In our tests on 61 crystals, our DFT code and VASP agreed within 0.05 eV on a centre and 1 point on a share nine times in ten, but another choice of orbitals often changes a share by 10 to 60% of itself, and typically moves a centre by 0.1 eV, or by 0.3 for an early metal's d and 0.7 for a metal's p."}, "notes": ["Our DFT code projects the states on free atoms' orbitals, made orthogonal by Löwdin's method, and our own script averages over energy, so counts and shares are approximate.", "A shell's centre is the mean energy of the middle 80% of its filled states, over all its element's atoms, and its marks are the means around their 10% and 90% points. Its count includes its share of the bonds, so a formally empty shell has one too.", "What a shell has below the lowest energy that is counted, as in the 2s bands of N, O and F, is left out, so its count can be short.", "Energies are from the valence-band top, and states are counted down to −12 eV. A shell may have gaps between its marks, so its centre is a mean and needn't be a level. Weight in a distant band can pull a mark far out, and the centre too.", "The shares of the highest filled and the lowest empty state are means over any states that are degenerate with them. Those within 0.3 eV can differ, since a flatter band nearby can outweigh that state.", "The rest of the states lies in shells that aren't named, such as most elements' outer s, or in no orbital, as between the atoms."], "caution": "The crystal's structure or ground state is in some doubt; see the notes after the results.", "structure": {"cell": {"a": 5.421, "b": 8.609, "c": 6.47, "beta": 103.62}, "sites": [["N", "2a", 0.2399, 0, 0.4788], ["N", "2a", 0.256, 0.2921, 0.4563], ["S", "2a", 0.1155, 0.2619, 0.2108], ["S", "2a", 0.1492, 0.0129, 0.2306], ["S", "2a", 0.3187, 0.1571, 0.6187], ["Cl", "2a", 0.1048, 0.6345, 0.2137], ["Cl", "2a", 0.492, 0.9763, 0.0951]], "relaxed_in": "r²SCAN+rVV10", "starting_structure": "a calculated one from the Materials Project"}, "values": {"filled_shells": {"N 2p": {"electrons_per_atom": 3.6, "centre_eV": -4.34, "lower_mark_eV": -9.7, "upper_mark_eV": -1.4}, "S 3p": {"electrons_per_atom": 3.1, "centre_eV": -4.8, "lower_mark_eV": -9.3, "upper_mark_eV": -1.1}, "Cl 3p": {"electrons_per_atom": 5.4, "centre_eV": -1.52, "lower_mark_eV": -4.2, "upper_mark_eV": -0.5}}, "shares_within_0.3_eV_of_the_valence_band_top_percent": {"Cl 3p": 51, "S 3p": 34, "N 2p": 11, "the rest": 4}, "shares_within_0.3_eV_of_the_conduction_band_bottom_percent": {"S 3p": 54, "N 2p": 25, "Cl 3p": 15, "the rest": 6}, "shares_of_the_highest_filled_state_percent": {"S 3p": 44, "Cl 3p": 43, "N 2p": 10, "the rest": 3}, "shares_of_the_lowest_empty_state_percent": {"S 3p": 54, "N 2p": 23, "Cl 3p": 15, "the rest": 7}}, "ground_state": {"method": "r²SCAN+rVV10", "program": "our DFT code", "energy_above_hull_meV_per_atom": 297, "magnetic_order": "none"}, "notes_on_the_results": {"notes": ["The remaining notes are on the crystal's structure and ground state.", "In our tests on crystals of molecules, so narrow a gap in r²SCAN+rVV10 was typically 25 to 40% narrower than HSE06's, which may itself be too narrow."]}, "run_times": {"this_property": ["Our DFT code, r²SCAN+rVV10 single point with density of states (14 atoms, 60 k-points, 693-point k-mesh for the density of states): 47 s on 16 vCPUs (Intel Xeon)."]}}